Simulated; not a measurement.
{"step": "CHCHCHCHCCHC* → CCHCHCHCCHC* + H*", "face": "Ru(10-11)", "about": "Part of a network of reactions for the thermal atomic layer deposition of Ru on itself. The slab was cut from the crystal at rev-vdW-DF2's lattice (a = 2.711, c = 4.276 Å), and is 6.5 Å thick, with its lowest 50% of atoms held. In rev-vdW-DF2 its surface energy is 10% above that of the lowest face that was tried, (0001). In rev-vdW-DF2's tests of this slab with Cl, CO and an adatom, a finer k-mesh than the energies' moved an energy of adsorption by up to 0.02 eV (1.0%), a wider cell (where the site was the same) by 0.008 eV (0.4%), and more held layers by 0.09 eV (4.8%), where the percentages are of those energies' mean size.", "method": "Plane-wave PAW DFT in our DFT code. rev-vdW-DF2 made the structures and vibrations, from starts that learned potentials proposed, and r²SCAN+rVV10, optB88-vdW and RPBE are single points on those structures. optB88-vdW is close kin to rev-vdW-DF2, so their agreement shows little, and RPBE has no dispersion, so it binds large fragments too weakly. A star marks what is adsorbed. Each fragment is alone in its cell on a clean face, where a film that grows is crowded and rough. Energies are electronic, with no zero-point energy unless they say so. The slab is Ru56, with its lowest 28 atoms held, in a cell of 0.93 nm² by 22.5 Å, with a dipole correction. Its k-mesh is 2×2 shifted for structures and 3×3 for energies, which are extrapolated from a Gaussian smearing of 0.2 eV. Each energy had a search for lower electronic states. rev-vdW-DF2's also tested for a magnet, and the other methods have spin only where it found one. Wavenumbers are with the slab held still, so by the reduced mass the stretch of a bond to one of its atoms is too low, by up to about half where that atom is much the lighter. Reactants and products are each at their lowest found, and apart, from runs that aren't among those timed here. Atoms count as bonded within 1.22 times the sum of their covalent radii plus 0.1 Å, and hollows of different stacking aren't told apart.", "search": "The learned potential PET-MAD began 18 scans and 40 guesses with the bonds half made, and refined the lowest, which it also tried at 24 other places. Another learned potential climbed from 32 copies of the lowest tops. DFT tried 3 of the lowest paths, and a lower one may exist. Moves between sites and conformers are taken to be faster than the step. One calculator jumped between all these structures, which is the likely cause of any warning on its trajectory's energy.", "known_errors": ["Against 15 barriers of small molecules on Ru, Rh, Ir and NiAl, derived from measurements (three are those of functionals that match molecular beams, one of them RPBE), the mean absolute error was 0.41 eV (46% of the mean size) in rev-vdW-DF2, 0.50 (55%) in r²SCAN+rVV10, 0.35 (39%) in optB88-vdW and 0.16 (18%) in RPBE. On average rev-vdW-DF2 put the 7 from the gas 0.56 eV (77%) too low, the 5 splittings on the surface 0.29 eV (31%) too low and the 3 recombinations 0.28 eV (22%) too high. In rev-vdW-DF2, 29 differences between them of over 0.2 eV (0.87 on average) were 58% off, and 86% had the right sign. So rev-vdW-DF2 missed our pass mark (0.2 eV and 25%, with differences under 50% off and 85% right in sign). RPBE met it. Trends between faces are barely tested. No measured case had a halogen, a precursor or a large ligand, or was on Mo or a silicide.", "A random 162 steps were searched again on PET-MAD alone, about three times as hard and from another seed. In rev-vdW-DF2 its top was over 0.1 eV lower (about 14% of a typical barrier) in 24, and that much higher in 11. Only 10 of the lower ones were converged saddles that lead to the products, and those were at most 0.5 eV lower.", "As a test of the program alone, VASP made r²SCAN+rVV10 single points on the same structures for 1099 steps of smaller fragments without spin. Its barriers differed from our DFT code's by a mean 0.004 eV (0.6% of their mean size), and by at most 0.03."], "outcome": "The top is a saddle that was converged on DFT's forces, with a negative curvature along its mode. DFT relaxations from its two sides gave the structures before and after it. Those could stop at 0.05 eV/Å, so either may be a shelf and no true minimum.", "top_above_the_reactants_eV": {"rev-vdW-DF2": 0.22, "r²SCAN+rVV10": 0.2, "optB88-vdW": 0.32, "RPBE": 0.25, "range": "0.12 eV, 48% of their mean size (0.12 eV without RPBE)"}, "reaction_energy_eV": {"rev-vdW-DF2": -0.68, "r²SCAN+rVV10": -0.8, "optB88-vdW": -0.57, "RPBE": -0.68, "range": "0.23 eV, 34% of their mean size (0.23 eV without RPBE)", "signs": "agree"}, "rates": {"about": "By transition-state theory, at kT/h over the highest in free energy of the top and the two sides, with no tunnelling, diffusion or count of equivalent paths. Where two fragments meet, a constant is per site, and is to be multiplied by both coverages. The adsorbate's atoms vibrate harmonically on a rigid slab, with imaginary modes and those under 50 cm⁻¹ raised to that, which understates the entropy of what is loosely bound.", "°C": [200, 300, 400], "forward": {"rev-vdW-DF2_zero_point_change_to_the_top_eV": -0.14, "rev-vdW-DF2_prefactor_over_the_top_at_300_°C_per_s": "1.3e+13", "log10_rate_constant_per_s": {"rev-vdW-DF2": [12.1, 12.4, 12.6], "r²SCAN+rVV10": [12.4, 12.6, 12.7], "optB88-vdW": [11.0, 11.5, 11.8], "RPBE": [11.8, 12.1, 12.3], "range": [1.4, 1.1, 0.9], "range_without_RPBE": [1.4, 1.1, 0.9]}}, "backward": {"rev-vdW-DF2_zero_point_change_to_the_top_eV": -0.03, "rev-vdW-DF2_prefactor_over_the_top_at_300_°C_per_s": "1.7e+13", "log10_rate_constant_per_s": {"rev-vdW-DF2": [3.9, 5.6, 6.8], "r²SCAN+rVV10": [2.9, 4.8, 6.1], "optB88-vdW": [4.0, 5.7, 6.8], "RPBE": [3.5, 5.3, 6.5], "range": [1.1, 0.9, 0.7], "range_without_RPBE": [1.1, 0.9, 0.7]}}}, "in_rev-vdW-DF2": {"apart": {"CHCHCHCHCCHC*": "C to 3 Ru; C to 1 Ru (×3); C to 2 Ru (×3)", "CCHCHCHCCHC*": "C to 3 Ru (×2); C to 1 Ru (×4); C to 4 Ru", "H*": "H to 3 Ru"}, "along_the_path": {"before": {"eV_against_the_top_on_the_structures_mesh": -0.06, "parting_C11–H12_Å": 1.18, "bonded": "C to 4 Ru; C to 1 Ru (×3); C to 2 Ru (×2); H to 1 Ru"}, "top": {"eV_against_the_top_on_the_structures_mesh": 0.0, "parting_C11–H12_Å": 1.46, "bonded": "C to 4 Ru (×2); C to 1 Ru (×3); C to 2 Ru; H to 1 Ru"}, "after": {"eV_against_the_top_on_the_structures_mesh": -0.58, "parting_C11–H12_Å": 2.74, "bonded": "C to 4 Ru (×2); C to 1 Ru (×3); C to 2 Ru; H to 2 Ru"}}, "at_the_top": {"bonds_to_the_slab_Å": {"C1–Ru(s)": [2.08, 2.11, 2.16, 2.26], "C2–Ru(s)": [2.23], "C4–Ru(s)": [2.07, 2.16], "C7–Ru(s)": [2.2], "C9–Ru(s)": [2.28], "C11–Ru(s)": [2.02, 2.03, 2.48, 2.52], "H12–Ru(s)": [1.69]}, "own_bonds_Å": {"C1–C2": 1.44, "C2–C4": 1.48, "C4–C5": 1.42, "C5–C7": 1.43, "C7–C9": 1.44, "C9–C11": 1.42}, "bader_charge_e": -1.38, "bader_charges_e": {"C1": -0.56, "C2": -0.08, "C4": -0.26, "C5": -0.05, "C7": -0.1, "C9": -0.11, "C11": -0.43}, "work_function_eV": {"clean": 5.2, "with_it": 4.33}, "d_band_centre_of_the_bonded_atoms_when_clean_eV": -1.38, "largest_move_of_a_slab_atom_Å": 0.18, "wavenumbers_cm-1": "672i 140 202 238 285 315 328 343 401 421 429 462 506 531 541 583 726 775 786 823 888 932 1012 1102 1127 1187 1210 1248 1343 1384 1421 1778 2994 3004 3017 3085", "structure_Å": "C1 0.00 0.00 0.88; C2 1.10 0.34 1.75; H3 1.05 1.07 2.57; C4 2.21 -0.61 1.58; C5 2.30 -1.89 2.18; H6 1.42 -2.28 2.70; C7 3.50 -2.67 2.31; H8 3.45 -3.57 2.92; C9 4.81 -2.20 1.92; H10 5.68 -2.72 2.34; C11 4.97 -1.07 1.07; H12 6.19 -0.37 1.44; Ru(s) 1.28 1.32 -0.25; Ru(s) 1.36 -1.41 -0.24; Ru(s) -1.36 1.33 0.03; Ru(s) -1.28 -1.46 0.05; Ru(s) 3.55 0.02 0.14; Ru(s) 3.58 -2.89 0.12; Ru(s) 6.18 -0.07 -0.22; Ru(s) 6.22 -2.79 -0.28"}}, "run_times": ["a search for a fragment's poses with the learned potential PET-MAD (68 atoms): 638 s on 16 vCPUs (Intel Xeon).", "a search for a step's saddles with the learned potential PET-MAD (68 atoms): 495 s on 16 vCPUs (Intel Xeon).", "rev-vdW-DF2 search for a saddle and its ends in our DFT code, with the learned potential PET-MAD choosing the steps (68 atoms): 648 s on 16 vCPUs (Intel Xeon).", "rev-vdW-DF2 relaxation of a slab in our DFT code (56 atoms): 27 s on 16 vCPUs (AMD EPYC).", "rev-vdW-DF2 single point on a slab in our DFT code, with a search for lower electronic states, 3 runs (56 to 68 atoms): 19 to 734 s each on 16 vCPUs (AMD EPYC, Intel Xeon).", "r²SCAN+rVV10 single point on a slab in our DFT code, with a search for lower electronic states, 2 runs (56 to 68 atoms): 134 to 169 s each on 16 vCPUs (AMD EPYC).", "optB88-vdW single point on a slab in our DFT code, with a search for lower electronic states, 2 runs (56 to 68 atoms): 44 to 45 s each on 16 vCPUs (AMD EPYC).", "RPBE single point on a slab in our DFT code, with a search for lower electronic states, 2 runs (56 to 68 atoms): 42 to 65 s each on 16 vCPUs (Intel Xeon).", "searches for saddles and their ends with a learned potential, and not DFT (68 atoms): 16 s on one shared H100.", "rev-vdW-DF2 force constants of an adsorbate by finite differences in our DFT code, 2 runs (68 atoms): 303 to 533 s each on 16 vCPUs (AMD EPYC)."]}